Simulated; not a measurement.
{"formula": "Pt2AuIn2", "space_group": "P4/mbm", "property": "relaxed structure and formation energy", "method": {"name": "r²SCAN", "program": "our DFT code", "known_error": "On alloys and other crystals with few anions or none in our tests, it missed measured formation enthalpies by 0.05 eV per atom and volumes by 1.5% on average. Its competing phases and elements may have used any of our builds. Put on one zero, their energies agreed within 0.13 meV per atom in nine of ten, but about one magnetic run in fifty ended in another state."}, "notes": ["A learned potential took the relaxation's first steps, and DFT finished it. No distortion of lower symmetry was looked for, except any that an order of spins or orbitals brings, so the crystal may be unstable against one.", "The values with spin–orbit coupling rest on a further run, with no atom moved. All the others leave it out. In our tests on six compounds, our DFT code and VASP differed by 0.01 eV per atom on average in the coupling's effect on the formation energy.", "The hull is built from a list of measured and predicted phases of these elements, in the same method. Most of those were relaxed by a learned potential and then loosely by DFT, which in a few left the potential's cell as it was.", "In our tests the cohesive energies of 22 transition metals missed by 0.4 eV per atom on average, and a compound carries its elements' errors in proportion.", "The states at the Fermi level are averaged over about 0.1 eV.", "The formation energy is relative to fcc Pt, fcc Au and tetragonal In.", "Our list of phases has no other structure of this formula, so none was compared."], "values": {"formation_energy_eV_per_atom": -0.432, "energy_above_hull_meV_per_atom": 69, "cohesive_energy_eV_per_atom": 4.35, "band_gap_eV": 0.0, "states_at_fermi_level_per_eV_per_atom": 0.33, "unenhanced_sommerfeld_coefficient_mJ_per_K2_per_mol_of_atoms": 0.77, "density_g_per_cm3": 14.62, "volume_Å3_per_atom": 18.55, "magnetic_order": "none", "formation_energy_with_spin_orbit_eV_per_atom": -0.397, "band_gap_with_spin_orbit_eV": 0.0, "states_at_fermi_level_with_spin_orbit_per_eV_per_atom": 0.34, "dimensions_of_bonding": 3, "is_polar": false, "nearest_neighbours_Å": {"Pt–In": 2.69, "Pt–Au": 2.83}, "neighbours": {"Pt": "6 In (2 at 2.69 and 4 at 2.80 Å), 2 Au at 2.83 Å and 1 Pt at 2.91 Å", "Au": "4 Pt at 2.83 Å, 8 In at 3.25 Å and 2 Au at 3.44 Å", "In": "6 Pt (2 at 2.69 and 4 at 2.80 Å) and 4 Au at 3.25 Å"}, "shortest_distances_of_other_pairs_Å": {"In–In": 3.32}, "lowest_mixture_of_other_formulas": [{"formula": "PtIn", "space_group": "P6_3/mmc", "share_of_atoms": 0.8, "formation_energy_eV_per_atom": -0.626, "structure_is_from": "OQMD"}, {"formula": "Au", "share_of_atoms": 0.2}], "energy_above_that_mixture_meV_per_atom": 69}, "structure": {"cell": {"a": 7.34, "c": 3.444}, "sites": [["Pt", "4g", 0.1404, 0.6404, 0], ["Au", "2a", 0, 0, 0], ["In", "4h", 0.34, 0.84, 0.5]], "relaxed_in": "r²SCAN", "before_relaxation": {"source": "a calculated one from the Alexandria database", "space_group": "P4/mbm", "cell": {"a": 7.376, "c": 3.507}, "sites": [["Pt", "4g", 0.1396, 0.6396, 0], ["Au", "2a", 0, 0, 0], ["In", "4h", 0.3392, 0.8392, 0.5]]}}, "notes_on_the_results": {"notes": ["No lower state came from starting with parallel spins."]}, "run_times": {"relaxation_and_ground_state": ["The learned potential PET-MAD, first guess at the structure, which DFT may not use (10 atoms): 13 s on 4 vCPUs (AMD EPYC).", "Our DFT code, r²SCAN single point, 5 runs (10 atoms): from 8 s (160 k-points, light settings) to 17 s (450 k-points) on 4 vCPUs (AMD EPYC), summing to 62 s.", "Our DFT code, r²SCAN relaxation, 2 runs (10 atoms): 9 s (450 k-points, 5 steps) and 13 s (275 k-points, 7 steps) on 16 vCPUs (AMD EPYC).", "Our DFT code, r²SCAN single point with band energies (10 atoms, 252 k-points, bands at 139 k-points): 12 s on 16 vCPUs (AMD EPYC).", "Our DFT code, r²SCAN single point with density of states (10 atoms, 108 k-points, 864-point k-mesh for the density of states): 20 s on 4 vCPUs (AMD EPYC).", "Our DFT code, r²SCAN+SOC single point with density of states (10 atoms, 108 k-points, 864-point k-mesh for the density of states): 24 s on 16 vCPUs (AMD EPYC).", "Together these used 22 vCPU-minutes."]}}